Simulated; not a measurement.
{"formula": "SrLa4Bi5", "space_group": "Immm", "property": "plasma frequency and Fermi velocity", "method": {"name": "r²SCAN+rVV10", "program": "The DFT code and BoltzTraP2 26.3.1", "known_error": "In our tests on 28 metals, its plasma frequencies missed the measured ones by 13% in the median and were mostly too high, most of all in the magnets Fe and FeSn, at 1.7 and 2.6 times the measured."}, "notes": ["BoltzTraP2 interpolated the bands from 268 irreducible k-points. The sums over the Fermi surface are at 300 K, without spin–orbit coupling. The plasma frequency is Drude's, unscreened. All electrons are taken to have one mean free path λ, which isn't calculated. Correlations that make electrons heavier are left out."], "structure": {"cell": {"a": 4.7, "b": 6.649, "c": 23.575}, "sites": [["Sr", "2a", 0, 0, 0], ["La", "4i", 0, 0, 0.2006], ["La", "4i", 0, 0, 0.4013], ["Bi", "2d", 0.5, 0, 0.5], ["Bi", "4j", 0.5, 0, 0.1045], ["Bi", "4j", 0.5, 0, 0.301]], "relaxed_in": "r²SCAN+rVV10", "starting_structure": "a calculated one from the Alexandria database"}, "values": {"plasma_frequency_eV": 2.17, "rms_fermi_velocity_1e5_m_per_s": 3.71, "resistivity_times_mean_free_path_1e-16_ohm_m2": 42.7, "lowest_plasma_frequency_eV": 1.81, "highest_plasma_frequency_eV": 2.33, "resistivity_times_mean_free_path_along_best_axis_1e-16_ohm_m2": 36.5, "resistivity_times_mean_free_path_along_worst_axis_1e-16_ohm_m2": 56.6}, "ground_state": {"method": "r²SCAN+rVV10", "program": "dft", "energy_above_hull_meV_per_atom": 44, "magnetic_order": "none"}, "notes_on_the_results": {"notes": ["The plasma frequency is 2.33 eV along b, 2.32 along a and 1.81 along c, with a root mean square of 2.17. On their own k-mesh, these sums have 0.48 states per eV and atom at the Fermi level.", "The resistivity times λ is 36.5 × 10⁻¹⁶ Ω m² along b, 39.6 along a and 56.6 along c, with a harmonic mean of 42.7.", "The remaining notes are on the crystal's structure and ground state.", "Spin–orbit coupling takes the ground state's density of states at the Fermi level from 0.46 to 0.30 per eV per atom."]}, "run_times": {"this_property": ["r²SCAN+rVV10 single point with band energies, 5 runs (10 atoms, 120 k-points): from 11 s (bands at 48 k-points) to 33 s (bands at 320 k-points) on 16 vCPUs (AMD EPYC), summing to 1.9 min.", "BoltzTraP2, band interpolation and Boltzmann transport, 3 runs (10 atoms): from 3 s (6 bands, 48 irreducible k-points) to 4 s (7 bands, 268 irreducible k-points) on 4 vCPUs (AMD EPYC), summing to 11 s.", "Together these used 31 vCPU-minutes."]}}